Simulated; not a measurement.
{"formula": "NbVRh2", "space_group": "P4/mmm", "property": "plasma frequency and Fermi velocity", "method": {"name": "r²SCAN", "program": "The DFT code and BoltzTraP2 26.3.1", "known_error": "In our tests on 28 metals, its plasma frequencies missed the measured ones by 13% in the median and were mostly too high, most of all in the magnets Fe and FeSn, at 1.7 and 2.6 times the measured."}, "notes": ["BoltzTraP2 interpolated the bands from 283 irreducible k-points. The sums over the Fermi surface are at 300 K, without spin–orbit coupling. The plasma frequency is Drude's, unscreened. All electrons are taken to have one mean free path λ, which isn't calculated. Correlations that make electrons heavier are left out.", "These are the figures of the magnetic order that is given, and can change much with that order.", "The remaining notes are on the crystal's structure and ground state.", "r²SCAN can give a metal moments that are too large, or that the real one lacks, and can choose the wrong order."], "caution": "The crystal's structure or ground state is in some doubt; see the notes after the results.", "values": {"plasma_frequency_eV": 5.02, "rms_fermi_velocity_1e5_m_per_s": 4.29, "resistivity_times_mean_free_path_1e-16_ohm_m2": 9.06, "lowest_plasma_frequency_eV": 4.53, "highest_plasma_frequency_eV": 5.24, "resistivity_times_mean_free_path_along_best_axis_1e-16_ohm_m2": 8.48, "resistivity_times_mean_free_path_along_worst_axis_1e-16_ohm_m2": 10.5}, "structure": {"cell": {"a": 3.973, "c": 3.733}, "sites": [["Nb", "1a", 0, 0, 0], ["V", "1c", 0.5, 0.5, 0], ["Rh", "2e", 0, 0.5, 0.5]], "relaxed_in": "r²SCAN", "starting_structure": "a calculated one from the Alexandria database"}, "ground_state": {"method": "r²SCAN", "program": "dft", "energy_above_hull_meV_per_atom": 23, "magnetic_order": "antiferromagnetic"}, "notes_on_the_results": {"notes": ["The plasma frequency is 5.24 eV in the ab plane and 4.53 along c, with a root mean square of 5.02. On their own k-mesh, these sums have 0.77 states per eV and atom at the Fermi level.", "The resistivity times λ is 8.48 × 10⁻¹⁶ Ω m² in the ab plane and 10.5 along c, with a harmonic mean of 9.06.", "The remaining notes are on the crystal's structure and ground state.", "In its magnetic order, a distortion strains the crystal by up to 0.6%, which is averaged out in the structure that is given."]}, "run_times": {"this_property": ["r²SCAN single point with band energies, 3 runs (8 atoms, 800 k-points, spin-polarised): from 12 s (bands at 112 k-points) to 33 s (bands at 320 k-points) on 16 vCPUs (Intel Xeon), summing to 69 s.", "BoltzTraP2, band interpolation and Boltzmann transport, 2 runs (8 atoms, 16 bands): 8 s (112 irreducible k-points) and 10 s (283 irreducible k-points) on 4 vCPUs (Intel Xeon).", "Together these used 20 vCPU-minutes."]}}